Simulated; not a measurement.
{"formula": "C7H14N2O4", "space_group": "P-1", "property": "point defect", "of": {"defect": "H vacancy", "site_is_one_of": [["H", "2i", 0.0123, 0.8444, 0.7731], ["H", "2i", -0.0129, 0.1834, 0.9736], ["H", "2i", 0.0869, 0.7498, 0.2817], ["H", "2i", 0.1889, 0.1438, 0.0283], ["H", "2i", 0.2081, 0.6462, 0.8744], ["H", "2i", 0.2419, 0.4636, 0.9327], ["H", "2i", 0.2506, 0.0957, 0.7493], ["H", "2i", 0.2914, 0.4354, 0.5019], ["H", "2i", 0.2686, 0.4353, 0.2022], ["H", "2i", 0.3122, 0.014, 0.5493], ["H", "2i", 0.3724, 0.6403, 0.2871], ["H", "2i", 0.4067, 0.5362, 0.8415], ["H", "2i", 0.4152, 0.8735, 0.8296], ["H", "2i", 0.4642, 0.78, 0.6253]]}, "method": {"name": "DD-RSH-CAM supercell at one k-point, with the atoms held where r²SCAN+rVV10 left them after a search in PBEsol, and corrected for its size", "program": "VASP 6.6.1, with our DFT code for the band gap and the permittivities, and pydefect 0.10.1 for the correction"}, "notes": ["Charges from +3 to −1 were calculated, in a supercell of 108 atoms whose images lie 9.1 Å apart. There, at one mean-value k-point, away from Γ, VASP relaxed ten defect structures with PBEsol, and then, with r²SCAN+rVV10, the best at each charge that the defect held. A relaxation stops, often at its first step in the second functional, once it is predicted to gain under 4 meV more in the first or 8 meV in the second, and that gain is counted. One that runs out of steps may have up to 50 meV left. The size correction (after Kumagai and Oba) uses a static permittivity of 3.4 to 4.1 by axis. Of the 14 sites that H has, only three were calculated.", "Only the nearest neighbours are listed, so longer bonds may be left out.", "In our tests on nine oxides of Zn, Cd or main-group metals, DD-RSH-CAM's gap was always wider than the measured one, by 0.7 eV on average. So this gap may be too wide, and levels may lie nearer one edge or both than is given.", "The remaining notes are on the crystal's structure and ground state.", "In a crystal of molecules, the gap in r²SCAN+rVV10 was typically 35 to 45% narrower than by G₀W₀ in our tests."], "caution": "Some of these results are doubtful; see the notes after them.", "values": {"host_band_gap_eV": 8.24, "stable_charges": [1, 0, -1], "transition_levels": [{"charges": "+1/0", "above_valence_band_eV": 2.29, "below_conduction_band_eV": 5.95}, {"charges": "0/-1", "above_valence_band_eV": 3.8, "below_conduction_band_eV": 4.44}]}, "structure": {"cell": {"a": 7.296, "b": 8.163, "c": 8.73, "alpha": 114.78, "beta": 105.09, "gamma": 94.34}, "sites": [["C", "2i", 0.0194, 0.2191, 0.3693], ["C", "2i", 0.0244, 0.7358, 0.3763], ["C", "2i", 0.168, 0.3558, 0.5041], ["C", "2i", 0.2569, 0.5164, 0.8401], ["C", "2i", 0.2785, 0.9764, 0.6462], ["C", "2i", 0.3651, 0.9516, 0.1885], ["C", "2i", 0.445, 0.9065, 0.7283], ["H", "2i", 0.0123, 0.8444, 0.7731], ["H", "2i", -0.0129, 0.1834, 0.9736], ["H", "2i", 0.0869, 0.7498, 0.2817], ["H", "2i", 0.1889, 0.1438, 0.0283], ["H", "2i", 0.2081, 0.6462, 0.8744], ["H", "2i", 0.2419, 0.4636, 0.9327], ["H", "2i", 0.2506, 0.0957, 0.7493], ["H", "2i", 0.2914, 0.4354, 0.5019], ["H", "2i", 0.2686, 0.4353, 0.2022], ["H", "2i", 0.3122, 0.014, 0.5493], ["H", "2i", 0.3724, 0.6403, 0.2871], ["H", "2i", 0.4067, 0.5362, 0.8415], ["H", "2i", 0.4152, 0.8735, 0.8296], ["H", "2i", 0.4642, 0.78, 0.6253], ["O", "2i", 0.1249, 0.2353, 0.0017], ["O", "2i", 0.2347, 0.958, 0.0638], ["O", "2i", 0.3452, 0.8377, 0.2471], ["O", "2i", 0.3681, 0.5323, 0.3082], ["N", "2i", 0.0981, 0.8359, 0.5528], ["N", "2i", 0.1375, 0.3806, 0.6609]], "relaxed_in": "r²SCAN+rVV10", "starting_structure": "a measured one from the Crystallography Open Database"}, "ground_state": {"method": "r²SCAN+rVV10", "program": "our DFT code", "energy_above_hull_meV_per_atom": 138, "magnetic_order": "none"}, "notes_on_the_results": {"notes": ["VASP then ran DD-RSH-CAM on three of the defect's structures and on the perfect cell, with the atoms held. Those are the states that were stable in r²SCAN or might become so, and the hybrid hasn't tested any other charge. The valence-band top is the perfect cell's highest level, moved by r²SCAN's step from its k-point to the true top, and the gap of 8.2 eV is DD-RSH-CAM's by our DFT code. DD-RSH-CAM's share of exact exchange falls from 100% at short range to 40% at long range, which is the inverse of the crystal's electronic permittivity, and is half way between at 0.4 Å.", "As the Fermi level rises through the gap, the defect's charge goes from +1 to 0, then −1. (+1/0) lies 2.29 eV above the valence-band top and 5.95 eV below the conduction-band bottom. (0/−1) lies 3.80 eV above the valence-band top and 4.44 eV below the conduction-band bottom.", "Counting from the valence-band top, the study from r²SCAN+rVV10's energies, in HSE06's gap of 6.0 eV, has (+1/0) at 1.25 eV; (0/−1) at 2.41 eV. That puts (+1/0) 4.74 eV and (0/−1) 3.58 eV below HSE06's conduction-band bottom.", "At a charge of +1, one O atom nearby moves 1.1 Å, into the empty site, and then has 1 H at 1.03 Å, while one other O atom moves 0.7 Å towards the site. At a charge of 0, with one unpaired electron and 85% of the atoms' spin on one O, its nearest O (at first 0.98 Å away) moves about 0.35 Å inwards. At a charge of −1, its nearest O (at first 0.98 Å away) moves about 0.8 Å outwards, and one H and one O have formed a bond of 1.12 Å.", "At a charge of +1, DD-RSH-CAM leaves a force of 2.0 eV/Å, net of any in the perfect cell, on an atom, so that state might gain up to some tenths of an eV by relaxing.", "It didn't settle on every site, so a lower one may have been missed.", "The remaining notes are on the crystal's structure and ground state.", "Its volume ends 6% smaller than in the measured structure from which it began. The calculation leaves out thermal and zero-point expansion."], "on_the_method": {"known_error": "This sort of defect wasn't checked systematically, but donors' levels deeper than 0.1 eV were 0.4 eV from measured ones on average, and anion vacancies' 0.2 eV."}}, "run_times": {"this_property": ["Our DFT code, r²SCAN DFPT permittivity and Born charges with their ground state (54 atoms, 36 k-points, further k-points of its own for the field's response): 18 s on 16 vCPUs (AMD EPYC).", "Our DFT code, RPA@r²SCAN dielectric matrix at one q-point with its ground state (54 atoms, 2 k-points, 1,859 empty bands, 150 eV screening cutoff): 1.7 min on 16 vCPUs (Intel Xeon).", "Our DFT code, DD-RSH-CAM single point (54 atoms, 12 k-points): 3.1 min on 16 vCPUs (Intel Xeon).", "Our DFT code, DD-RSH-CAM's screened stand-in single point with band energies (54 atoms, 12 k-points, bands at 2 k-points): 2.2 min on 16 vCPUs (AMD EPYC).", "Our DFT code, r²SCAN single point, 2 runs (54 atoms): 8 s (36 k-points) and 15 s (96 k-points) on 16 vCPUs (AMD EPYC).", "Our DFT code, r²SCAN single point with band energies, 3 runs (54 atoms): from 6 s (48 k-points, bands at 4 k-points) to 36 s (36 k-points, bands at 45 k-points) on 16 vCPUs, summing to 63 s.", "Our DFT code, HSE06 single point with band energies (54 atoms, 12 k-points, bands at 2 k-points): 1.9 min on 16 vCPUs (AMD EPYC).", "Our DFT code, r²SCAN DFPT Γ-point phonons, permittivity and Born charges with their ground state (54 atoms, 36 k-points, further k-points of its own for the field's response): 83 s on 16 vCPUs (AMD EPYC).", "pydefect, finite-size charge corrections, 9 runs: 2 to 4 s each on 4 vCPUs (AMD EPYC), summing to 27 s.", "Its runs, timed or not, include those on the perfect crystal, and the semilocal search for the defect's structures."]}}